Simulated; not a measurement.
{"formula": "Na2AuSb", "space_group": "Cmcm", "property": "dielectric response", "method": {"name": "r²SCAN perturbation theory for the field, and r²SCAN+rVV10 finite displacements for the vibrations, at 0 K", "program": "dft"}, "notes": ["In our tests on crystals that have gaps under 1.5 eV and no Pb or Bi, the electronic permittivity was up to 40% off.", "The indices and the reflectance, at normal incidence, hold well below the gap and above the vibrations, and the polarisability is by Clausius and Mossotti's relation. A single permittivity is a mean over directions, and the single index and the reflectance follow from the mean electronic permittivity. The principal indices are listed lowest first, and the birefringence is their spread.", "Tensors have x along a and y in the plane of a and b, and a Born tensor is that of the atom at its site's listed position, with a row for each direction of the field.", "The listed frequencies are harmonic, at Γ and transverse, with each degenerate set given once. Stability away from Γ wasn't calculated.", "The values leave out spin–orbit coupling.", "The remaining notes are on the crystal's structure and ground state.", "Without spin–orbit coupling, a narrow gap in r²SCAN+rVV10 of a compound of Sb, Te, Hg or Tl can be too wide as well as too narrow.", "With spin–orbit coupling a gap in r²SCAN+rVV10 is usually too narrow, so it needn't be nearer the real one than the gap without."], "caution": "Some of these results are doubtful; see the notes after them.", "values": {"static_permittivity": 20.8, "electronic_permittivity": 13.9, "ionic_permittivity": 6.85, "refractive_index": 3.73, "principal_refractive_indices": [2.694, 3.654, 4.593], "birefringence": 1.899, "reflectance_below_the_gap": 0.333, "electronic_polarisability_Å3_per_formula_unit": 19.5, "static_permittivity_tensor": [[11.3, 0, 0], [0, 22.0, 0], [0, 0, 28.9]], "electronic_permittivity_tensor": [[7.26, 0, 0], [0, 13.4, 0], [0, 0, 21.1]], "born_charges_e": [{"site": "Na", "mean": 1.17, "tensor": [[1.22, -0.03, 0], [0.23, 1.15, 0], [0, 0, 1.14]]}, {"site": "Au", "mean": 0.42, "tensor": [[-0.74, 0, 0], [0, 1.13, -0.33], [0, -2.48, 0.88]]}, {"site": "Sb", "mean": -2.76, "tensor": [[-1.69, 0, 0], [0, -3.43, 0], [0, 0, -3.17]]}], "infrared_active_frequencies_cm-1": [49, 58, 82, 94, 98, 114, 146, 168, 180, 204], "permittivity_that_each_adds": [0.15, 0.3, 0.12, 1.22, 2.42, 0.52, 1.25, 0.1, 0.54, 0.23], "other_optical_frequencies_cm-1": [42, 72, 92, 103, 105, 105, 137, 148, 164, 177, 205], "highest_polar_longitudinal_frequency_cm-1": 211}, "structure": {"cell": {"a": 9.181, "b": 7.519, "c": 5.82}, "sites": [["Na", "8g", 0.1784, 0.3365, 0.25], ["Au", "4a", 0, 0, 0], ["Sb", "4c", 0, 0.7019, 0.25]], "relaxed_in": "r²SCAN+rVV10", "starting_structure": "a measured one from the Crystallography Open Database"}, "ground_state": {"method": "r²SCAN+rVV10", "program": "dft", "energy_above_hull_meV_per_atom": 0, "magnetic_order": "none"}, "notes_on_the_results": {"notes": ["The least direct gap is only 0.56 eV in r²SCAN+rVV10, whose gaps are usually too narrow, so the electronic permittivity and the figures that grow with it may be too large. In our tests r²SCAN's ε∞ was 7% above measurement in GaAs, but 29% in Cu₂O, whose band edge has d states.", "Of the 6.85 that the ions add to the mean permittivity, 2.42 comes from the vibration at 98 cm⁻¹ (kinetic energy 86% Na), 1.25 from that at 146 cm⁻¹ (48% Au and 46% Sb) and 1.22 from that at 94 cm⁻¹ (78% Na and 21% Au). The lowest vibration that adds 0.1 or more is at 49 cm⁻¹ (78% Au and 19% Sb), and adds 0.15. The polar vibrations' mean frequency, weighted by what each adds and taken over inverse squares, is 100 cm⁻¹.", "The lowest optical vibration's kinetic energy is 98% Au, and the highest one's 81% Na and 19% Sb.", "The structure's symmetry forbids piezoelectricity."], "on_the_method": {"known_error": "In our tests against measurements, in r²SCAN, electronic permittivities over 5, in transition metals' compounds, were typically 16% too high (12 crystals), and static ones from 20 to 40 were 16% off (20, mostly measured at room temperature)."}}, "run_times": {"this_property": ["r²SCAN+rVV10 finite-difference Γ-point phonons with their ground state (8 atoms, 192 k-points): 68 s on 16 vCPUs (Intel Xeon).", "r²SCAN DFPT permittivity and Born charges with their ground state (8 atoms, 192 k-points, 1,200-point k-mesh for the density and further k-points of its own for the field's response): 89 s on 16 vCPUs (AMD EPYC).", "Together these used 42 vCPU-minutes."]}}